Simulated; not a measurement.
{"formula": "NH4PbCl3", "space_group": "R3", "property": "refractive index and optical absorption", "method": {"name": "r²SCAN with spin–orbit coupling, by independent particles, with the shift that would give HSE06's gap without the coupling, and without excitons, local fields or phonons", "program": "dft", "known_error": "In our tests it missed 15 measured gaps of compounds of Tl, Pb or Bi by 0.4 eV on average, mostly too low, and eight refractive indices were 4% too high."}, "notes": ["Each transition is smeared by 0.1 eV, which limits how well an onset is placed.", "If this is a halide perovskite, its gap with the coupling is far too narrow: in our tests by 0.5 eV with germanium, and in static cubic cells by 1.1 to 2.1 with tin and 1.5 with lead.", "The remaining notes are on the crystal's structure and ground state.", "Without spin–orbit coupling, the gap in r²SCAN of a halide of Tl or Pb is typically about 10% too narrow.", "With spin–orbit coupling a gap in r²SCAN is usually too narrow, so it needn't be nearer the real one than the gap without."], "structure": {"cell": {"a": 7.532, "c": 10.759}, "sites": [["N", "3a", 0, 0, 0], ["H", "3a", 0, 0, 0.0951], ["H", "9b", 0.1307, 0.0019, 0.9692], ["Pb", "3a", 0, 0, 0.4353], ["Cl", "9b", 0.0125, 0.4269, 0.9192]], "relaxed_in": "r²SCAN", "starting_structure": "a calculated one from the Open Quantum Materials Database"}, "values": {"refractive_index_at_long_wavelengths": 1.88, "electronic_permittivity": 3.54, "refractive_index_at_589_nm": 1.99, "refractive_index_at_589_nm_by_polarisation": {"across c": 1.96, "along c": 2.05}, "birefringence_at_long_wavelengths": 0.061, "birefringence_at_589_nm": 0.086, "abbe_number": null, "onset_of_direct_absorption_at_1_per_μm_eV": 2.62, "onset_above_band_gap_eV": 0.16, "onset_of_direct_absorption_at_10_per_μm_eV": 3.52, "direct_absorption_at_589_nm_per_μm": 0, "efficiency_of_an_ideal_solar_cell_0.5_μm_thick_by_direct_absorption_percent": 9.2}, "ground_state": {"method": "r²SCAN", "program": "dft", "energy_above_hull_meV_per_atom": 24, "magnetic_order": "none"}, "notes_on_the_results": {"notes": ["Every transition is moved up by 0.41 eV, which without the coupling would make the least direct gap 3.75 eV, as in HSE06. The coupling narrows r²SCAN's least direct gap by 1.13 eV, to 2.21 eV, which the shift makes 2.62 eV. It narrows r²SCAN's band gap by 1.05 eV, and the same change turns the 3.51 eV in HSE06 into 2.46 eV.", "Up to 10 eV, the mean ε₂, smoothed by 0.1 eV, has a peak of 3.6 at 4.9 eV.", "The mean index rises by 0.1536 from 656 to 486 nm, for an Abbe number of 6.5, which doesn't count, since the crystal absorbs at or near those wavelengths.", "Sunlight (AM1.5G) offers 6.7 mA/cm² above the band gap of 2.46 eV, of which a film 500 nm thick on a mirror, with no reflection at its front, absorbs 4.6 by direct transitions. With only the radiative loss of a perfect absorber with that gap, a film's efficiency would be 9.2%.", "Without the coupling, by the same functional and shift, absorption would reach 1 per μm at 3.75 eV, which is 0.24 eV above its band gap of 3.51 eV; the index at 589 nm would be 1.90; the Abbe number would be 16.0; a film's efficiency would be 0.3%."]}, "run_times": {"this_property": ["r²SCAN single point, 2 runs (9 atoms): 10 s (54 k-points) and 24 s (250 k-points) on 4 vCPUs (Intel Xeon).", "HSE06 single point with band energies (9 atoms, 32 k-points, bands at 2 k-points): 10 s on 16 vCPUs (AMD EPYC).", "r²SCAN+SOC single point with band energies (9 atoms, 54 k-points, with a search for the band edges over many further k-points): 5 s on 16 vCPUs (AMD EPYC).", "r²SCAN+SOC single point with independent-particle optics (9 atoms, 108 k-points, 6,912-point k-mesh for the optics, 114 bands): 4.2 min on 16 vCPUs (AMD EPYC).", "r²SCAN single point with independent-particle optics (9 atoms, 108 k-points, 6,912-point k-mesh for the optics, 57 bands): 51 s on 16 vCPUs (AMD EPYC).", "r²SCAN single point with independent-particle optics (9 atoms, 108 k-points, 57 bands, k·p interpolation between the k-points): 36 s on 4 vCPUs (Intel Xeon).", "Together these used 90 vCPU-minutes."]}}